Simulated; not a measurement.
{"formula": "HfS3", "space_group": "P2_1/m", "property": "point defect", "of": {"defect": "S vacancy", "site": ["S", "2e", 0.6233, 0.25, 0.8301]}, "method": {"name": "r²SCAN+rVV10 supercell at one k-point, searched from several starting structures in PBEsol, corrected for its size, and set against HSE06's band edges", "program": "VASP 6.6.1, with our DFT code for the band edges and the permittivity, and pydefect 0.10.1 for the correction", "known_error": "Seven anion vacancies' levels were 0.6 eV from measured ones on average; formation energies were 0.5 eV off for Schottky and Frenkel pairs, nearly all in halides, and a like calculation of neutral oxygen vacancies was 0.8 eV off."}, "notes": ["Only the nearest neighbours are listed, so longer bonds may be left out.", "The remaining notes are on the crystal's structure and ground state.", "The gap in r²SCAN+rVV10 is typically 20 to 30% too narrow, by our tests."], "values": {"host_band_gap_eV": 1.97, "stable_charges": [0], "transition_levels": [], "formation_energy_with_fermi_level_at_valence_band_top_eV": {"0": 0.25}, "formation_energy_with_fermi_level_in_mid_gap_eV": 0.25, "growth_for_these_energies": {"favours_the_defect": "most", "chemical_potentials_from_elements_at_0_K_eV": {"S": -0.15}, "in_equilibrium_with": ["solid HfS₂ from the Materials Project"]}, "opposite_growth": {"chemical_potentials_from_elements_at_0_K_eV": {"S": 0.0}, "in_equilibrium_with": ["elemental S"], "adds_to_formation_energy_eV": 0.15}}, "structure": {"cell": {"a": 5.104, "b": 3.596, "c": 8.987, "beta": 97.43}, "sites": [["Hf", "2e", 0.2149, 0.25, 0.3453], ["S", "2e", 0.0302, 0.25, 0.8277], ["S", "2e", 0.6233, 0.25, 0.8301], ["S", "2e", 0.7377, 0.25, 0.4466]], "relaxed_in": "r²SCAN+rVV10", "starting_structure": "a calculated one from the Materials Project"}, "ground_state": {"method": "r²SCAN+rVV10", "program": "our DFT code", "energy_above_hull_meV_per_atom": 0, "magnetic_order": "none"}, "notes_on_the_results": {"notes": ["Charges from +2 to −2 were calculated, in a supercell of 48 atoms whose images lie 9.7 Å apart. There, at one k-point, VASP relaxed nine defect structures with PBEsol, and then, with r²SCAN+rVV10, the best at each charge that the defect held. A relaxation stops, often at its first step in the second functional, once it is predicted to gain under 4 meV more in the first or 8 meV in the second, and that gain is counted. One that runs out of steps may have up to 50 meV left. The size correction (after Kumagai and Oba) uses a static permittivity of 5.8 to 14.6 by axis. Of three sites it is on the one that is lowest at a charge of 0, by 0.00 and 3.31 eV in PBEsol. Its other charges were started only there, and on another site its levels may differ.", "Aligned by the mean electrostatic potential, HSE06's valence-band top lies 0.34 eV below r²SCAN+rVV10's, and its conduction-band bottom 0.20 eV above r²SCAN+rVV10's, whose gap is 1.43 eV with the supercell's settings. These values leave out spin–orbit coupling, which hardly changes the ground state's gap. Unless it is said below, a deep level stays put while those edges move, so its depth changes by that edge's shift.", "The defect is neutral at every Fermi level, with no level in the gap.", "At a charge of 0, one S atom nearby moves 1.0 Å, to lie between two empty sites, and then has 2 Hf at 2.43 Å."]}, "run_times": {"this_property": ["Our DFT code, r²SCAN single point, 2 runs (8 atoms): 3 s (60 k-points) and 7 s (252 k-points) on 4 vCPUs (AMD EPYC).", "Our DFT code, r²SCAN single point with band energies, 4 runs (8 atoms): from 4 s (60 k-points, bands at 11 k-points) to 10 s (120 k-points, bands at 4 k-points) on 4 vCPUs, summing to 27 s.", "Our DFT code, HSE06 single point with band energies (8 atoms, 96 k-points, bands at 4 k-points): 96 s on 16 vCPUs (Intel Xeon).", "Our DFT code, r²SCAN DFPT Γ-point phonons, permittivity and Born charges with their ground state (8 atoms, 96 k-points, 640-point k-mesh for the field's response in a reduced basis): 3.9 min on 16 vCPUs (AMD EPYC).", "pydefect, finite-size charge corrections, 6 runs: 2 s each on 4 vCPUs (Intel Xeon), summing to 12 s.", "Its runs, timed or not, include those on the perfect crystal, and any on an element, but not those behind its hull of competing phases."]}}